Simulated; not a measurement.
{"formula": "YScGeO5", "space_group": "C2/c", "property": "spin–orbit splittings at the band edges", "method": {"name": "r²SCAN with spin–orbit coupling", "program": "dft", "known_error": "In our tests on 11 semiconductors with no atom heavier than tellurium, r²SCAN's split-off energies were typically 5% under the measured ones (in Carrier and Wei, arXiv:cond-mat/0403409), while its gaps are usually too narrow, and its spin splittings have had only one test against measurement (Sakano et al., arXiv:1205.3005)."}, "notes": ["The bands, and so the gap, were made self-consistent with spin–orbit coupling, with no atom moved.", "The crystal has an inversion, which with time reversal keeps every level twofold, so no band's spins are split.", "The remaining notes are on the crystal's structure and ground state.", "The gap in r²SCAN is typically 20 to 30% too narrow, by our tests."], "values": {"r²SCAN_gap_without_the_coupling_eV": 4.31, "r²SCAN_gap_with_the_coupling_eV": 4.32, "valence_top_at": "Γ", "conduction_bottom_at": "Γ", "valence_spin_splitting_meV": 0, "valence_spin_splitting_coefficient_α_eV_Å": 0, "conduction_spin_splitting_meV": 0, "conduction_spin_splitting_coefficient_α_eV_Å": 0}, "structure": {"cell": {"a": 6.731, "b": 9.06, "c": 7.179, "beta": 112.46}, "sites": [["Y", "4e", 0, 0.3275, 0.25], ["Sc", "4a", 0, 0, 0], ["Ge", "4e", 0, 0.6734, 0.25], ["O", "4e", 0, 0.0949, 0.25], ["O", "8f", 0.1213, 0.2156, 0.6225], ["O", "8f", 0.1705, 0.4493, 0.9287]], "relaxed_in": "r²SCAN", "starting_structure": "a calculated one from the Alexandria database"}, "ground_state": {"method": "r²SCAN", "program": "dft", "energy_above_hull_meV_per_atom": 69, "magnetic_order": "none"}, "notes_on_the_results": {"notes": ["Without the coupling, neither edge is a threefold level that lies clear of the other bands, so no split-off energy is given."]}, "run_times": {"this_property": ["r²SCAN+SOC single point with band energies (16 atoms, 48 k-points, with a search for the band edges over many further k-points): 17 s on 16 vCPUs (AMD EPYC)."]}}